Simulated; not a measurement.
{"material": "amorphous Hf₄₇Zr₂₇Mg₁₆La₁₀ oxide", "family": "amorphous high-κ oxides", "design": {"base": "Hf", "second": "La", "second_percent": 10, "third": "Mg", "third_percent": 16, "fourth": "Zr", "fourth_percent": 27, "nitrogen": 0}, "nominal_atomic_percent": {"Hf": 16.85, "La": 3.58, "Mg": 5.73, "O": 64.16, "Zr": 9.68}, "method": "One cell of this glass, which learned potentials quenched from the melt and DFT then relaxed. One cell's values scatter about the glass's. Springs kept the hot anions from pairing. So fast a quench leaves more disorder than a real glass has, and the composition may really crystallise or unmix. VASP then calculated the cells in r²SCAN+rVV10 at one k-point, without spin. A cell counts as relaxed if no force is over 0.15 eV/Å. A learned potential proposes how the ions follow a strain or a field, and directions in which it slides are pinned. That can leave one cell's modulus a fifth too high. The moduli are Voigt's averages, an upper bound. Neighbours are counted within 1.32 times the cation's usual distance to its three nearest anions, and their means are over the cations. The mean bond length averages each kind of bond's median. The formation energy is from the elements' crystals and molecules, whose runs had their own cutoff and k-meshes, with no correction. The electrons' responses are plain r²SCAN's. The spectrum is of independent electrons on a finer mesh, with the empty bands raised by HSE06's shift. Tauc's line is fitted where α is 30,000 to 200,000 per cm, and no gap is given where it ends well below the cells' lowest transitions. The index is at 633 nm, from ε∞ in a finite field, with that spectrum's dispersion.", "check_against_measurements": {"summary": "Against measurements on dense films and bulk glasses of oxides and oxynitrides, this method's mean error, and its root-mean-square error in a change, were: density 1% low and 5% (45 cases); Young's modulus 18% low and 21% (29 cases); index 1% high and 3% (34 cases); dielectric constant κ 3% low and 37% (76 cases); Tauc gap 13% low and 23% (31 cases, and 1 with no value). Over amorphous materials of all sorts, they were 1% high and 2% for 50 bond lengths, and 1% high and 13% for 53 coordination numbers. No formation energy or thermal conductivity was compared.", "properties": {"density": {"bar": "met", "least_change_taken_as_resolved": "12%"}, "Young's modulus": {"bar": "missed, with an error in a change of 21% (23% among films), against a bar of 11% and 64% for predicting no change", "least_change_taken_as_resolved": "26%"}, "refractive index": {"bar": "missed, with an error in a change of 4.1% among films, against a bar of 3.5% and 19% for predicting no change", "least_change_taken_as_resolved": "7%"}, "dielectric constant κ": {"bar": "missed, with an error in a change of 37% (45% among films), against a bar of 15% and 90% for predicting no change", "least_change_taken_as_resolved": "57%"}, "Tauc gap": {"bar": "missed, with an error in a change of 23%, against a bar of 9% and 39% for predicting no change", "least_change_taken_as_resolved": "26%"}, "mean bond length": {"bar": "missed, with an error in a change of 2.7% among films, against a bar of 2% and 22% for predicting no change", "least_change_taken_as_resolved": "4%"}, "mean coordination number": {"bar": "missed, with an error in a change of 13% (15% among films), against a bar of 10% and 69% for predicting no change", "least_change_taken_as_resolved": "17%"}}}, "atoms_in_the_cell": {"Hf": 17, "La": 2, "Mg": 6, "O": 63, "Zr": 10}, "density_g_per_cm3": 7.294, "youngs_modulus_gpa": 141.467, "mean_coordination": 6.286, "mean_bond_length_angstrom": 2.139, "formation_energy_ev_per_atom": -3.598, "static_dielectric_constant": 20.833, "refractive_index": 2.07, "tauc_gap_ev": 5.281, "bulk_modulus_gpa": 132.124, "shear_modulus_gpa": 53.523, "electronic_dielectric_constant": 4.158, "hse06_gap_between_levels_at_gamma_ev": 5.357, "failures": [], "structure_from_the_learned_potential": {"cubic_cell_side_angstrom": 10.721, "positions_angstrom": {"Hf": [[2.33, 10.588, 4.129], [7.759, 9.713, 10.422], [7.216, 3.642, 7.1], [0.354, 8.168, 5.032], [10.279, 3.143, 8.995], [5.233, 8.553, 5.042], [0.169, 10.589, 9.694], [4.65, 3.738, 1.475], [1.203, 2.177, 1.148], [7.907, 0.271, 7.111], [2.35, 2.911, 4.167], [7.581, 5.616, 3.068], [7.908, 7.168, 6.047], [2.136, 9.231, 1.255], [4.992, 5.221, 5.139], [4.414, 1.243, 6.305], [10.085, 4.52, 5.943]], "La": [[7.665, 5.775, 10.19], [3.193, 4.282, 9.024]], "Mg": [[1.635, 7.365, 9.741], [1.9, 9.656, 7.365], [5.725, 6.279, 7.865], [9.389, 2.499, 3.799], [3.13, 0.947, 9.286], [9.534, 8.135, 8.425]], "O": [[6.662, 5.484, 6.338], [1.497, 8.938, 3.311], [3.794, 5.327, 0.556], [0.266, 3.016, 4.858], [10.213, 2.73, 2.01], [9.723, 8.007, 6.476], [9.087, 10.086, 8.768], [10.077, 1.587, 10.455], [8.995, 3.913, 10.375], [1.305, 1.316, 3.195], [4.158, 5.36, 7.102], [6.209, 4.315, 8.753], [8.009, 1.216, 3.164], [2.684, 3.274, 2.172], [9.189, 0.403, 5.48], [0.12, 9.788, 0.853], [8.938, 7.964, 10.392], [8.844, 5.825, 4.792], [3.703, 10.333, 7.827], [0.644, 6.062, 5.361], [7.877, 3.638, 2.832], [1.037, 7.448, 0.929], [5.298, 7.044, 9.531], [0.86, 10.181, 5.607], [7.337, 9.092, 5.614], [5.495, 1.718, 2.174], [1.857, 6.081, 8.331], [8.43, 3.244, 5.451], [2.977, 4.576, 4.99], [8.928, 6.257, 1.808], [8.309, 9.569, 1.695], [2.322, 1.511, 5.777], [1.219, 0.732, 8.159], [6.373, 0.813, 5.625], [1.234, 3.373, 10.182], [5.268, 8.111, 7.024], [3.196, 8.513, 10.289], [4.033, 2.714, 10.593], [7.402, 0.992, 0.049], [5.488, 4.277, 3.387], [3.971, 6.968, 4.921], [9.544, 8.499, 3.662], [6.288, 6.099, 1.494], [4.147, 1.909, 4.315], [2.016, 8.116, 6.238], [5.997, 8.945, 0.309], [4.003, 8.435, 2.046], [6.934, 1.825, 8.003], [3.971, 10.105, 5.209], [6.5, 3.443, 0.481], [3.252, 0.011, 2.244], [9.06, 4.513, 7.735], [7.816, 7.059, 8.055], [9.471, 1.699, 7.71], [0.692, 3.5, 7.307], [5.593, 3.215, 5.842], [4.193, 2.183, 8.106], [6.69, 9.939, 8.542], [6.461, 6.888, 4.313], [6.093, 9.725, 3.359], [4.806, 0.291, 10.255], [0.706, 8.802, 8.819], [1.913, 0.509, 0.071]], "Zr": [[8.417, 2.525, 1.031], [0.264, 1.369, 6.353], [2.437, 6.225, 6.377], [4.921, 9.095, 8.901], [4.718, 7.125, 0.755], [8.086, 10.015, 3.784], [5.826, 2.08, 9.738], [9.874, 8.056, 1.566], [6.309, 2.292, 3.975], [5.117, 10.434, 1.67]]}}, "structure_relaxed_by_dft": {"cubic_cell_side_angstrom": 10.698, "positions_angstrom": {"Hf": [[2.347, 10.586, 4.131], [7.739, 9.675, 10.393], [7.201, 3.634, 7.086], [0.366, 8.163, 5.018], [10.259, 3.122, 8.974], [5.222, 8.539, 5.016], [0.163, 10.566, 9.678], [4.714, 3.836, 1.458], [1.253, 2.185, 1.164], [7.894, 0.254, 7.093], [2.362, 2.922, 4.147], [7.544, 5.587, 3.078], [7.889, 7.166, 6.025], [2.125, 9.215, 1.269], [4.966, 5.209, 5.146], [4.413, 1.254, 6.299], [10.065, 4.508, 5.922]], "La": [[7.644, 5.745, 10.175], [3.196, 4.278, 9.018]], "Mg": [[1.619, 7.34, 9.734], [1.89, 9.641, 7.352], [5.733, 6.263, 7.847], [9.387, 2.496, 3.774], [3.103, 0.938, 9.263], [9.523, 8.107, 8.403]], "O": [[6.653, 5.466, 6.307], [1.486, 8.936, 3.315], [3.728, 5.342, 0.517], [0.279, 3.025, 4.828], [10.227, 2.736, 1.988], [9.698, 8.011, 6.457], [9.061, 10.05, 8.744], [10.016, 1.57, 10.417], [9.01, 3.916, 10.361], [1.31, 1.327, 3.187], [4.152, 5.362, 7.098], [6.195, 4.312, 8.729], [8.017, 1.211, 3.119], [2.728, 3.292, 2.175], [9.175, 0.394, 5.447], [0.108, 9.764, 0.854], [8.924, 7.934, 10.359], [8.814, 5.8, 4.775], [3.692, 10.313, 7.814], [0.628, 6.062, 5.346], [7.884, 3.629, 2.817], [1.025, 7.431, 0.946], [5.287, 7.021, 9.508], [0.867, 10.163, 5.607], [7.315, 9.091, 5.609], [5.503, 1.74, 2.162], [1.816, 6.059, 8.32], [8.416, 3.224, 5.434], [2.963, 4.575, 5.001], [8.828, 6.252, 1.774], [8.284, 9.537, 1.686], [2.328, 1.509, 5.765], [1.216, 0.744, 8.157], [6.373, 0.816, 5.598], [1.245, 3.332, 10.143], [5.262, 8.085, 6.998], [3.186, 8.48, 10.278], [4.061, 2.74, 10.602], [7.365, 0.961, 0.059], [5.498, 4.255, 3.412], [3.957, 6.957, 4.908], [9.512, 8.456, 3.661], [6.157, 5.94, 1.504], [4.143, 1.903, 4.306], [2.017, 8.105, 6.232], [5.98, 8.911, 0.311], [3.981, 8.42, 2.064], [6.91, 1.811, 7.974], [3.973, 10.092, 5.216], [6.526, 3.432, 0.463], [3.251, 0.025, 2.247], [9.046, 4.498, 7.72], [7.795, 7.031, 8.034], [9.44, 1.679, 7.685], [0.688, 3.473, 7.274], [5.564, 3.202, 5.853], [4.176, 2.18, 8.109], [6.662, 9.923, 8.52], [6.449, 6.895, 4.299], [6.081, 9.725, 3.351], [4.776, 0.287, 10.241], [0.712, 8.787, 8.803], [1.909, 0.499, 0.084]], "Zr": [[8.414, 2.499, 1.026], [0.263, 1.373, 6.33], [2.421, 6.211, 6.374], [4.906, 9.065, 8.877], [4.68, 7.125, 0.745], [8.079, 10.0, 3.776], [5.806, 2.064, 9.717], [9.837, 8.03, 1.568], [6.303, 2.279, 3.966], [5.117, 10.45, 1.662]]}}, "run_times": ["melt and quench on the learned potential PET-MAD-S 1.6 (with VASP's single points, to correct its pressure), 6 runs (98 to 103 atoms): 6,866 to 9,619 s each on 4 vCPUs (AMD EPYC).", "r²SCAN+rVV10 relaxation in VASP, 6 runs (98 to 103 atoms): 405 to 6,585 s each on 16 vCPUs (AMD EPYC, Intel Xeon).", "r²SCAN response to a field in VASP, 4 runs (98 to 103 atoms): 1,677 to 3,798 s each on 16 vCPUs (AMD EPYC, Intel Xeon).", "r²SCAN+rVV10 force constants in VASP, 4 runs (98 to 103 atoms): 494 to 1,616 s each on 16 vCPUs (AMD EPYC, Intel Xeon).", "r²SCAN+rVV10 elastic constants in VASP, 6 runs (98 to 103 atoms): 1,214 to 2,969 s each on 16 vCPUs (AMD EPYC, Intel Xeon).", "HSE06 levels in VASP, 4 runs (98 to 103 atoms): 330 to 475 s each on 16 vCPUs (AMD EPYC, Intel Xeon).", "r²SCAN optical spectrum in VASP, 4 runs (98 to 103 atoms): 862 to 1,128 s each on 16 vCPUs (AMD EPYC, Intel Xeon).", "r²SCAN response to a field in VASP (again, by damped steps, as the Born charges had missed their sum rule) (98 atoms): 1,475 s on 16 vCPUs (Intel Xeon)."]}